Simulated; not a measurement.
{"formula": "La5Rh2O12", "space_group": "C2/m", "property": "altermagnetism and spin splitting", "method": {"name": "r²SCAN", "program": "dft", "known_error": "Its classing of a given order agreed with a second analysis for all 137 antiferromagnets in our tests, so it is as sure as the calculated order and structure."}, "notes": ["These values belong to the calculated collinear order, which may well not be the real one, and another order would have others.", "In the calculated order, spins are opposed in all of the Rh–Rh pairs at 3.00 Å and in none at 3.11 Å. The real crystal's pattern can be another.", "The remaining notes are on the crystal's structure and ground state.", "r²SCAN can choose the wrong magnetic order, or give one to a crystal that really has none."], "caution": "The crystal's structure or ground state is in some doubt; see the notes after the results.", "structure": {"cell": {"a": 12.885, "b": 6.112, "c": 7.705, "beta": 107.15}, "sites": [["La", "2a", 0, 0, 0], ["La", "4i", 0.3083, 0, 0.1437], ["La", "4i", 0.3067, 0, 0.6647], ["Rh", "4h", 0, 0.2453, 0.5], ["O", "4i", 0.0004, 0, 0.6668], ["O", "4i", 0.4989, 0, 0.6691], ["O", "8j", 0.1542, 0.2481, 0.0783], ["O", "8j", 0.1581, 0.2617, 0.5783]], "relaxed_in": "r²SCAN", "starting_structure": "a calculated one from the Alexandria database"}, "values": {"is_altermagnet": false, "largest_spin_moment_within_a_sphere_μB": 0.68}, "ground_state": {"method": "r²SCAN", "program": "dft", "energy_above_hull_meV_per_atom": 0, "magnetic_order": "antiferromagnetic"}, "notes_on_the_results": {"notes": ["It isn't an altermagnet, since a translation takes one spin's atoms to the other's, which makes the two spins' bands the same at every k-point. None of the orders that were searched is one.", "The remaining notes are on the crystal's structure and ground state.", "Without a U, the gap in r²SCAN of a compound with moments on an open d shell can be several times too narrow.", "The ground state leaves out spin–orbit coupling, which is strong on Rh, and can change or remove the moments, and with them the order and any gap."]}}